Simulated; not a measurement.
{"formula": "Ag7Te2S2", "space_group": "C2/m", "property": "electric field gradients and quadrupole couplings", "method": {"name": "r²SCAN", "program": "dft", "known_error": "In our tests on 74 crystals, 83 quadrupole couplings of various elements lay typically 10% from the measured ones, and within 25% four times in five, though small ones can be far off."}, "notes": ["The gradients are for atoms at rest. Vzz is the tensor's principal value of largest size. A coupling is the size of eQVzz/h, for the isotope's tabulated quadrupole moment Q (Stone, IAEA, INDC(NDS)-0833, 2021). A site's number counts its element's sites in the structure's order.", "Spin–orbit coupling is left out, which can move the gradients at and beside Te. In our tests it moved some heavy elements' by next to nothing, and Bi's in Bi₂Se₃ by over half."], "caution": "Some of these results are doubtful; see the notes after them.", "structure": {"cell": {"a": 9.743, "b": 13.404, "c": 4.163, "beta": 111.05}, "sites": [["Ag", "2a", 0, 0, 0], ["Ag", "4i", 0.3964, 0, 0.1885], ["Ag", "8j", 0.2417, 0.3218, 0.2418], ["Te", "4h", 0, 0.3058, 0.5], ["S", "4i", 0.17, 0, 0.6737]], "relaxed_in": "r²SCAN", "starting_structure": "a calculated one from the Alexandria database"}, "values": {"sites": {"Ag1": {"Vzz_1e21_V_per_m2": -11.7, "asymmetry": 0.88}, "Ag2": {"Vzz_1e21_V_per_m2": 10.8, "asymmetry": 0.9}, "Ag3": {"Vzz_1e21_V_per_m2": -7.24, "asymmetry": 0.61}, "Te": {"Vzz_1e21_V_per_m2": 20.6, "asymmetry": 0.58}, "S": {"Vzz_1e21_V_per_m2": 4.25, "asymmetry": 0.05, "Vzz_axis": "towards a neighbouring Ag", "isotope": "33S", "quadrupole_coupling_size_MHz": 7.14, "highest_NQR_line_MHz": 3.57}}}, "ground_state": {"method": "r²SCAN", "program": "dft", "energy_above_hull_meV_per_atom": 95, "magnetic_order": "none"}, "notes_on_the_results": {"notes": ["At S, a coarser mesh of k-points changes the gradient by 5%.", "By Löwdin's projections, S's p orbital along the axis of Vzz holds 1.58 electrons, and the two across it 1.66 each on average. These counts move charge from anions to cations, so they compare only between sites with like neighbours, and to about 0.03 electron. In our tests an imbalance of under 0.2 electron followed the gradient poorly.", "At Ag1, Ag2, Ag3 and Te, a coarser mesh of k-points may change the gradient by up to a quarter, or by 0.04 × 10²¹ V/m² where it is small.", "Where the asymmetry is near 1, Vzz's sign and axis say little."]}, "run_times": {"this_property": ["r²SCAN single point with electric field gradients, 2 runs (11 atoms): 16 s (350 k-points) and 36 s (882 k-points) on 16 vCPUs (Intel Xeon).", "r²SCAN single point (11 atoms, 350 k-points): 29 s on 16 vCPUs (Intel Xeon).", "Together these used 22 vCPU-minutes."]}}